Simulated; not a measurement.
{"formula": "CsTlCoBr4", "space_group": "P2_1/m", "property": "relaxed structure and formation energy", "method": {"name": "r²SCAN+U+rVV10 (U = 2.3 eV on Co)", "program": "our DFT code", "known_error": "On oxides and halides with a U in our tests, it missed measured formation enthalpies by 0.03 eV per atom and volumes by 2% on average. Its competing phases and elements may have used any of our builds. Put on one zero, their energies agreed within 0.13 meV per atom in nine of ten, but about one magnetic run in fifty ended in another state."}, "notes": ["The values with spin–orbit coupling rest on a further run, with no atom moved and the spins started along c. All the others leave it out. In our tests on six compounds, our DFT code and VASP differed by 0.01 eV per atom on average in the coupling's effect on the formation energy.", "The hull is built from a list of measured and predicted phases of these elements, in the same method. Most of those were relaxed by a learned potential and then loosely by DFT, which in a few left the potential's cell as it was.", "The energies of the metals with a U, and of O₂, F₂ and Cl₂, each have a shift that is fitted to measured formation enthalpies.", "A label such as Br1 counts that element's sites, in the structure's order.", "The formation energy is relative to bcc Cs, hcp Tl, Co's fitted energy and solid Br₂.", "Our list of phases has no other structure of this formula, so none was compared.", "Its gap is called direct or indirect in the zone of the magnetic cell, which is twice as large as the crystal's primitive cell and folds its bands.", "In our tests on five chlorides and bromides, the gap in r²SCAN with a U was up to 1.5 eV too narrow.", "r²SCAN+U+rVV10 can choose the wrong magnetic order, or give one to a crystal that really has none."], "caution": "Some of these results are doubtful; see the notes after them.", "structure": {"cell": {"a": 6.661, "b": 7.46, "c": 10.373, "beta": 112.95}, "sites": [["Cs", "2e", 0.1696, 0.25, 0.4054], ["Tl", "2e", 0.3109, 0.25, 0.972], ["Co", "2e", 0.6711, 0.25, 0.7888], ["Br", "2e", 0.8716, 0.25, 0.0401], ["Br", "2e", 0.8936, 0.25, 0.6546], ["Br", "4f", 0.4438, -0.012, 0.7311]], "relaxed_in": "r²SCAN+U+rVV10 (U = 2.3 eV on Co)", "before_relaxation": {"source": "a calculated one from the Alexandria database", "space_group": "P2_1/m", "cell": {"a": 7.196, "b": 7.696, "c": 10.196, "beta": 110.12}, "sites": [["Cs", "2e", 0.1908, 0.25, 0.4114], ["Tl", "2e", 0.2948, 0.25, 0.9636], ["Co", "2e", 0.6929, 0.25, 0.7949], ["Br", "2e", 0.876, 0.25, 0.0409], ["Br", "2e", 0.9086, 0.25, 0.6599], ["Br", "4f", 0.4809, 0.0003, 0.7413]]}}, "values": {"formation_energy_eV_per_atom": -1.18, "energy_above_hull_meV_per_atom": 5, "band_gap_eV": 2.85, "gap_is_direct": false, "least_direct_gap_eV": 2.89, "density_g_per_cm3": 5.01, "volume_Å3_per_atom": 33.9, "magnetic_order": "antiferromagnetic", "kind_of_order_is_decided_in_this_method": true, "net_moment_μB_per_formula_unit": 0.0, "formation_energy_with_spin_orbit_eV_per_atom": -1.152, "band_gap_with_spin_orbit_eV": 2.81, "dimensions_of_bonding": 3, "is_polar": false, "nearest_neighbours_Å": {"Co–Br": 2.4, "Tl–Br": 3.27, "Cs–Br": 3.53}, "neighbours": {"Cs": "10 Br at 3.53 to 4.16 Å and 1 Co at 4.08 Å [1 more Br at 4.50 Å]", "Tl": "9 Br at 3.27 to 3.91 Å and 1 Co at 3.60 Å", "Co": "4 Br (3 at 2.40 and 1 at 2.42 Å) [CoBr₄ tetrahedron, angles 107 to 115°]", "Br1": "1 Co at 2.42 Å, 4 Tl (1 at 3.27, 1 at 3.52 and 2 at 3.91 Å) and 1 Cs at 3.53 Å", "Br2": "1 Co at 2.40 Å, 1 Tl at 3.38 Å and 3 Cs (1 at 3.71 and 2 at 3.78 Å)", "Br3": "1 Co at 2.40 Å, 2 Tl at 3.37 and 3.55 Å and 3 Cs (1 at 3.71, 1 at 3.82 and 1 at 4.16 Å)"}, "lowest_mixture_of_other_formulas": [{"formula": "CsCoBr3", "space_group": "P6_3/mmc", "share_of_atoms": 0.714, "formation_energy_eV_per_atom": -1.277, "structure_is_by_analogy": true}, {"formula": "TlBr", "space_group": "Pm-3m", "share_of_atoms": 0.286, "formation_energy_eV_per_atom": -0.954, "structure_is_from": "the Materials Project"}], "energy_above_that_mixture_meV_per_atom": 5}, "notes_on_the_results": {"notes": ["DFT reaches this structure both by itself and after a learned potential has taken the relaxation's first steps. No distortion of lower symmetry was looked for, except any that an order of spins or orbitals brings, so the crystal may be unstable against one.", "Through its 9 Br, Tl shares faces with 2 Tl and 1 Co, edges with 2 Tl and 3 Co, and corners with 4 Tl. Through its 4 Br, Co shares a face with 1 Tl, and edges with 3 Tl. That count leaves out Cs.", "Occupations of the d shells' natural orbitals, out of 1 for each spin, with U = 2.3 eV on Co: Co, majority 1.00 × 5 and minority 0.99 × 2, 0.13 × 2, 0.11.", "The electrons with a U may settle in several states, and this is the lowest that a search found in this cell."]}, "run_times": {"relaxation_and_ground_state": ["The learned potential PET-OMat, first guess at the structure, which DFT may not use (14 atoms): 18 s on 4 vCPUs (Intel Xeon).", "Our DFT code, r²SCAN+U+rVV10 single point, 20 runs (spin-polarised): from 10 s (14 atoms, 3×3×3 k-mesh) to 33 s (28 atoms, 30 k-points, light settings) on 16 vCPUs, summing to 5.8 min.", "Our DFT code, r²SCAN+U+rVV10 single point, 6 runs (14 atoms, 24 k-points): from 24 s to 45 s (both of those: spin-polarised, light settings) on 4 vCPUs (Intel Xeon), summing to 3.6 min.", "Our DFT code, r²SCAN+U+rVV10 search for the lowest filling of the orbitals, 3 runs (spin-polarised, light settings): from 84 s (28 atoms, 3 k-points) to 3.0 min (14 atoms, 6 k-points) on 4 vCPUs (Intel Xeon), summing to 7.5 min.", "Our DFT code, r²SCAN+U+rVV10 relaxation, 8 runs (spin-polarised): from 6 s (14 atoms, 12 k-points, 2 steps) to 2.5 min (28 atoms, 48 k-points, 2 steps) on 16 vCPUs, summing to 5.7 min.", "Our DFT code, r²SCAN+U+rVV10 single point with band energies, 4 runs (28 atoms, spin-polarised): from 22 s (8 k-points, bands at 12 k-points) to 5.2 min (48 k-points, bands at 76 k-points) on 16 vCPUs (Intel Xeon), summing to 8.2 min.", "Our DFT code, r²SCAN+U+rVV10+SOC single point with band energies (28 atoms, 8 k-points, bands at 12 k-points): 81 s on 16 vCPUs (Intel Xeon).", "Together these used 6.4 vCPU-hours."]}}